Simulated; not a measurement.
{"formula": "Pb3MnBr6Cl2", "space_group": "C2/m", "property": "relaxed structure and formation energy", "method": {"name": "r²SCAN+U+rVV10 (U = 1.7 eV on Mn)", "program": "dft", "known_error": "On oxides and halides with a U in our tests, it missed measured formation enthalpies by 0.03 eV per atom and volumes by 2% on average. Its competing phases and elements may have used any of our builds. Put on one zero, their energies agreed within 0.13 meV per atom in nine of ten, but about one magnetic run in fifty ended in another state."}, "notes": ["A learned potential took the relaxation's first steps, and DFT finished it. No distortion of lower symmetry was looked for, except any that an order of spins or orbitals brings, so the crystal may be unstable against one.", "The values with spin–orbit coupling rest on a further run, with no atom moved and the spins started along c. All the others leave it out. In our tests on four compounds of Pb, formation energies lay 0.12 eV per atom below measured enthalpies on average without the coupling, and 0.03 below with it.", "The hull is built from a list of measured and predicted phases of these elements, in the same method. Most of those were relaxed by a learned potential and then loosely by DFT, which in a few left the potential's cell as it was.", "The energies of the metals with a U, and of O₂, F₂ and Cl₂, each have a shift that is fitted to measured formation enthalpies.", "A label such as Pb1 counts that element's sites, in the structure's order.", "The formation energy is relative to fcc Pb, Mn's fitted energy, solid Br₂ and Cl₂'s fitted energy.", "Our list of phases has no other structure of this formula, so none was compared.", "Its gap is called direct or indirect in the zone of the magnetic cell, which is twice as large as the crystal's primitive cell and folds its bands.", "In our tests on five chlorides and bromides, the gap in r²SCAN with a U was up to 1.5 eV too narrow.", "With spin–orbit coupling a gap in r²SCAN+U+rVV10 is usually too narrow, so it needn't be nearer the real one than the gap without.", "r²SCAN+U+rVV10 can choose the wrong magnetic order, or give one to a crystal that really has none."], "structure": {"cell": {"a": 14.633, "b": 8.382, "c": 6.364, "beta": 92.36}, "sites": [["Pb", "2a", 0, 0, 0], ["Pb", "4f", 0.25, 0.25, 0.5], ["Mn", "2d", 0, 0.5, 0.5], ["Br", "4i", 0.3556, 0, 0.7498], ["Br", "8j", 0.0793, 0.2686, 0.7456], ["Cl", "4i", 0.173, 0, 0.2338]], "relaxed_in": "r²SCAN+U+rVV10 (U = 1.7 eV on Mn)", "before_relaxation": {"source": "a calculated one from the Alexandria database", "space_group": "C2/m", "cell": {"a": 14.795, "b": 8.502, "c": 6.529, "beta": 92.23}, "sites": [["Pb", "2a", 0, 0, 0], ["Pb", "4f", 0.25, 0.25, 0.5], ["Mn", "2d", 0, 0.5, 0.5], ["Br", "4i", 0.3575, 0, 0.738], ["Br", "8j", 0.0785, 0.2695, 0.7425], ["Cl", "4i", 0.1701, 0, 0.2435]]}}, "values": {"formation_energy_eV_per_atom": -1.131, "energy_above_hull_meV_per_atom": 69, "band_gap_eV": 3.23, "gap_is_direct": false, "least_direct_gap_eV": 3.34, "density_g_per_cm3": 5.22, "volume_Å3_per_atom": 32.5, "magnetic_order": "antiferromagnetic", "kind_of_order_is_decided_in_this_method": true, "net_moment_μB_per_formula_unit": 0.0, "formation_energy_with_spin_orbit_eV_per_atom": -1.057, "band_gap_with_spin_orbit_eV": 2.56, "dimensions_of_bonding": 3, "is_polar": false, "nearest_neighbours_Å": {"Mn–Br": 2.7, "Pb–Cl": 2.88}, "neighbours": {"Pb1": "2 Cl at 2.88 Å and 4 Br at 3.03 Å [PbCl₂Br₄ octahedron, angles 84 to 96°]", "Pb2": "2 Cl at 2.89 Å and 4 Br (2 at 3.00 and 2 at 3.02 Å) [PbCl₂Br₄ octahedron, angles 80 to 100°]", "Mn": "6 Br (2 at 2.70 and 4 at 2.72 Å) [MnBr₆ octahedron]", "Br1": "1 Mn at 2.70 Å and 2 Pb at 3.02 Å", "Br2": "1 Mn at 2.72 Å and 2 Pb at 3.00 and 3.03 Å", "Cl": "3 Pb (1 at 2.88 and 2 at 2.89 Å)"}, "lowest_mixture_of_other_formulas": [{"formula": "PbBr2", "space_group": "Pnma", "share_of_atoms": 0.75, "formation_energy_eV_per_atom": -1.055, "structure_is_from": "the Materials Project"}, {"formula": "MnCl2", "space_group": "R-3m", "share_of_atoms": 0.25, "formation_energy_eV_per_atom": -1.635, "structure_is_from": "the Materials Project"}], "energy_above_that_mixture_meV_per_atom": 69}, "notes_on_the_results": {"notes": ["Through its 4 Br and 2 Cl, Pb1 shares corners with 8 Pb (Pb–Cl/Br–Pb 126 to 128°) and 4 Mn. Through its 4 Br and 2 Cl, Pb2 shares edges with 2 Pb and 2 Mn, and corners with 4 Pb (Pb–Cl/Br–Pb 126 to 128°). Through its 6 Br, Mn shares edges with 4 Pb, and corners with 4 Pb.", "Occupations of the d shells' natural orbitals, out of 1 for each spin, with U = 1.7 eV on Mn: Mn, majority 1.00 × 3, 0.99 × 2 and minority 0.10, 0.09, 0.02 × 3."]}, "run_times": {"relaxation_and_ground_state": ["The learned potential PET-OMat, first guess at the structure, which DFT may not use (12 atoms): 7 s on 4 vCPUs (Intel Xeon).", "r²SCAN+U+rVV10 single point, 6 runs (12 atoms, spin-polarised): from 20 s (24 k-points, light settings) to 26 s (36 k-points, light settings) on 4 vCPUs (Intel Xeon), summing to 2.3 min.", "r²SCAN+U+rVV10 single point, 8 runs (spin-polarised): from 7 s (24 atoms, 15 k-points, light settings) to 33 s (24 atoms, 72 k-points) on 16 vCPUs (Intel Xeon), summing to 2.2 min.", "r²SCAN+U+rVV10 relaxation (12 atoms, 24 k-points, spin-polarised, 5 steps): 15 s on 16 vCPUs (Intel Xeon).", "r²SCAN+U+rVV10 single point with band energies, 4 runs (24 atoms, spin-polarised): from 33 s (12 k-points, bands at 10 k-points) to 94 s (72 k-points, bands at 59 k-points) on 16 vCPUs (Intel Xeon), summing to 3.7 min.", "r²SCAN+U+rVV10+SOC single point with band energies, 2 runs (24 atoms, 12 k-points): 89 s (bands at 10 k-points) and 2.0 min (with a search for the band edges over many further k-points) on 16 vCPUs (Intel Xeon).", "Together these used 2.7 vCPU-hours."]}}